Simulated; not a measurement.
{"formula": "WFe2Pt", "space_group": "I-4m2", "property": "relaxed structure and formation energy", "method": {"name": "r²SCAN", "program": "dft", "known_error": "On magnetic metals in our tests, it missed measured formation enthalpies by 0.08 eV per atom and volumes by 2% on average. Its competing phases and elements may have used any of our builds. Put on one zero, their energies agreed within 0.13 meV per atom in nine of ten, but about one magnetic run in fifty ended in another state."}, "notes": ["A learned potential took the relaxation's first steps, and DFT finished it. No distortion of lower symmetry was looked for, except any that an order of spins or orbitals brings, so the crystal may be unstable against one.", "The values with spin–orbit coupling rest on a further run, with no atom moved and the spins started along c. All the others leave it out.", "The hull is built from a list of measured and predicted phases of these elements, in the same method. Most of those were relaxed by a learned potential and then loosely by DFT, which in a few left the potential's cell as it was.", "In our tests the cohesive energies of 22 transition metals missed by 0.4 eV per atom on average, and a compound carries its elements' errors in proportion.", "The states at the Fermi level are averaged over about 0.1 eV.", "A label such as Fe1 counts that element's sites, in the structure's order.", "The formation energy is relative to bcc W, ferromagnetic bcc Fe and fcc Pt.", "Our list of phases has no other structure of this formula, so none was compared.", "r²SCAN puts the magnetic metals Cr, Fe and Co too low in energy beside many of their compounds, so one that has been made can seem unstable, most of all where that element is among its competing phases. In our tests, the formation energies of CoSb, Co₂P, Zr₂Co, HfCo₂, FeGe, FeSi and Cr₃Si lay about 0.1 to 0.2 eV per atom above measured ones, but those of Pt's alloys with Cr or Fe (CrPt₃, FePt, FePt₃ and Fe₃Pt) lay about as far below.", "r²SCAN can give a metal moments that are too large, or that the real one lacks, and can choose the wrong order."], "values": {"formation_energy_eV_per_atom": -0.023, "energy_above_hull_meV_per_atom": 166, "cohesive_energy_eV_per_atom": 5.77, "band_gap_eV": 0.0, "states_at_fermi_level_per_eV_per_atom": 0.57, "unenhanced_sommerfeld_coefficient_mJ_per_K2_per_mol_of_atoms": 1.35, "density_g_per_cm3": 15.1, "volume_Å3_per_atom": 13.49, "magnetic_order": "ferrimagnetic", "kind_of_order_is_decided_in_this_method": true, "net_moment_μB_per_formula_unit": 3.84, "formation_energy_with_spin_orbit_eV_per_atom": -0.018, "band_gap_with_spin_orbit_eV": 0.0, "states_at_fermi_level_with_spin_orbit_per_eV_per_atom": 0.57, "dimensions_of_bonding": 3, "is_polar": false, "nearest_neighbours_Å": {"Fe–Pt": 2.63, "W–Fe": 2.63}, "neighbours": {"W": "8 Fe (4 at 2.63 and 4 at 2.69 Å) and 4 Pt at 2.69 Å [cuboctahedron]", "Fe1": "4 W at 2.63 Å, 4 Fe at 2.69 Å and 4 Pt at 2.69 Å [cuboctahedron]", "Fe2": "4 Pt at 2.63 Å, 4 W at 2.69 Å and 4 Fe at 2.69 Å [cuboctahedron]", "Pt": "8 Fe (4 at 2.63 and 4 at 2.69 Å) and 4 W at 2.69 Å [cuboctahedron]"}, "shortest_distances_of_other_pairs_Å": {"W–W": 3.72, "Pt–Pt": 3.72}, "lowest_mixture_of_other_formulas": [{"formula": "Fe3Pt", "space_group": "Pm-3n", "share_of_atoms": 0.5, "formation_energy_eV_per_atom": -0.207, "structure_is_from": "Alexandria"}, {"formula": "FePt", "space_group": "P4/mmm", "share_of_atoms": 0.25, "formation_energy_eV_per_atom": -0.341, "structure_is_from": "the Materials Project"}, {"formula": "W", "share_of_atoms": 0.25}], "energy_above_that_mixture_meV_per_atom": 166}, "structure": {"cell": {"a": 3.723, "c": 7.785}, "sites": [["W", "2a", 0, 0, 0], ["Fe", "2b", 0, 0, 0.5], ["Fe", "2c", 0, 0.5, 0.25], ["Pt", "2d", 0, 0.5, 0.75]], "relaxed_in": "r²SCAN", "before_relaxation": {"source": "a calculated one from the Alexandria database", "space_group": "I-4m2", "cell": {"a": 3.752, "c": 7.67}, "sites": [["W", "2a", 0, 0, 0], ["Fe", "2b", 0, 0, 0.5], ["Fe", "2c", 0, 0.5, 0.25], ["Pt", "2d", 0, 0.5, 0.75]]}}, "notes_on_the_results": {"notes": ["The Fe₃Pt in the mixture lies 52 meV per atom below a measured form, which is in space group Pm-3m (COD 1523353)."]}, "run_times": {"relaxation_and_ground_state": ["The learned potential PET-OMat, first guess at the structure, which DFT may not use (4 atoms): 8 s on 4 vCPUs (AMD EPYC).", "r²SCAN single point, 3 runs (4 atoms, spin-polarised): from 8 s (144 k-points) to 24 s (600 k-points, light settings) on 4 vCPUs (AMD EPYC), summing to 50 s.", "r²SCAN relaxation (4 atoms, 800 k-points, spin-polarised, 5 steps): 24 s on 4 vCPUs (AMD EPYC).", "r²SCAN relaxation, 3 runs (spin-polarised): from 17 s (4 atoms, 3,888 k-points, 5 steps) to 36 s (16 atoms, 200 k-points, 7 steps) on 16 vCPUs (AMD EPYC), summing to 86 s.", "r²SCAN single point, 13 runs (light settings): from 6 s (4 atoms, 864 k-points, spin-polarised) to 36 s (8 atoms, 300 k-points, spin-polarised) on 4 vCPUs (AMD EPYC), summing to 4.5 min.", "r²SCAN single point, 5 runs (spin-polarised): from 15 s (16 atoms, 150 k-points, light settings) to 34 s (8 atoms, 882 k-points) on 16 vCPUs (AMD EPYC), summing to 2.0 min.", "r²SCAN single point with band energies (4 atoms, 3,888 k-points, bands at 336 k-points, spin-polarised): 19 s on 16 vCPUs (AMD EPYC).", "r²SCAN single point with density of states (4 atoms, 3,456 k-points, spin-polarised): 12 s on 16 vCPUs (AMD EPYC).", "r²SCAN+SOC single point with density of states (4 atoms, 3,456 k-points): 35 s on 16 vCPUs (AMD EPYC).", "Together these used 96 vCPU-minutes."]}}